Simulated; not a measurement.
{"formula": "Ge1.111Si1.889N4", "space_group": "P6_3/m", "property": "random alloy", "of": {"alloy": "(Ge1-xSix)3N4", "x": 0.63}, "method": {"name": "r²SCAN on a special quasirandom cell of 126 atoms, at 0 K and without the entropy of mixing; the gap is HSE06's without spin–orbit coupling, self-consistent on one k-point, plus what a dense mesh adds in the end members, and with degenerate band edges averaged", "program": "The DFT code, and icet 4.0 for the arrangement", "known_error": "In our tests on crystals other than halides to which it gave 4 to 6 eV, HSE06 missed 14 measured band gaps by 0.4 eV on average, nearly always too narrow, and 28 edges of absorption by as much, either way; in 15 alloys, mostly of tetrahedral semiconductors, its bowing was 0.2 eV off on average."}, "notes": ["The distances are means over each shared site's 4 nearest atoms.", "The formation energy is relative to diamond Si, diamond Ge and N₂ molecules.", "Coordinates of k are in the reciprocal axes of the conventional cell."], "caution": "Some of these results are doubtful; see the notes after them.", "structure": {"cell": {"a": 7.766, "c": 2.968}, "sites": [[{"Ge": 0.37, "Si": 0.63}, "6h", 0.174, 0.4061, 0.25], ["N", "2c", "1/3", "2/3", 0.25], ["N", "6h", 0.3302, 0.3002, 0.25]], "relaxed_in": "r²SCAN", "starting_structure": "one between the relaxed Ge3N4 and Si3N4, both begun in the structure of Ge3N4, which is a calculated one from the Materials Project"}, "values": {"band_gap_eV": 5.16, "band_gap_with_spin_orbit_eV": 5.16, "gap_type": "indirect", "valence_top_at": "near k = (0, 0, 0.17)", "conduction_bottom_at": "Γ", "least_direct_gap_eV": 5.27, "end_members_gaps_in_this_structure_eV": {"Ge3N4": 3.7, "Si3N4": 5.77}, "mixing_energy_meV_per_atom": 7.5, "interaction_parameter_eV_per_shared_site": 0.075, "formation_energy_eV_per_atom": -0.861, "density_g_per_cm3": 4.07, "volume_Å3_per_atom": 11.07, "volume_above_vegards_law_percent": -0.1, "mean_nearest_neighbour_distances_Å": {"Ge–N": 1.83, "Si–N": 1.74}}, "ground_state": {"method": "r²SCAN", "program": "dft", "energy_above_hull_meV_per_atom": 7}, "notes_on_the_results": {"notes": ["The gap lies 0.1 eV above the line between the end members', and may be too wide by about as much, since so small a cell lacks the larger clusters that would narrow it. The bowing is in the same doubt.", "The bowing is of the gap from near k = (0, 0, 0.17) to Γ, which is 3.77 eV in Ge3N4 and 5.77 in Si3N4.", "The structure is the supercell's average, in Ge3N4's symmetry, and the atoms lie up to 0.14 Å from its sites. A learned potential took the relaxation's first steps, and DFT finished it."]}, "run_times": {"this_property": ["r²SCAN single point, 2 runs (14 atoms): 8 s (72 k-points, spin-polarised) and 11 s (300 k-points) on 4 vCPUs (AMD EPYC).", "r²SCAN relaxation (14 atoms, 72 k-points, 4 steps): 9 s on 4 vCPUs (AMD EPYC).", "r²SCAN single point with band energies, 2 runs (14 atoms, 72 k-points): 7 s (bands at 3 k-points) and 12 s (bands at 67 k-points) on 4 vCPUs (AMD EPYC).", "The learned potential PET-MAD, first guess at the structure, which DFT may not use (14 atoms): 14 s on 4 vCPUs (AMD EPYC).", "r²SCAN single point, 4 runs (14 atoms): from 8 s (72 k-points, spin-polarised) to 11 s (72 k-points) on 4 vCPUs (AMD EPYC), summing to 37 s.", "r²SCAN relaxation (14 atoms, 72 k-points, 4 steps): 9 s on 4 vCPUs (AMD EPYC).", "r²SCAN relaxation (126 atoms, 2×2×2 k-mesh, 4 steps): 50 s on 16 vCPUs (AMD EPYC).", "r²SCAN single point with band energies, 4 runs (14 atoms): from 5 s (9 k-points, bands at 4 k-points) to 12 s (72 k-points, bands at 65 k-points) on 4 vCPUs (AMD EPYC), summing to 29 s.", "r²SCAN single point with band energies (126 atoms, 1 k-point, bands at 2 k-points): 17 s on 16 vCPUs (Intel Xeon).", "The learned potential PET-MAD, relaxations of the shaken end members, with the choice of their supercell (126 atoms): 65 s on 4 vCPUs (AMD EPYC).", "HSE06 single point with band energies, 4 runs (14 atoms, bands at 4 k-points): from 12 s (63 k-points) to 37 s (9 k-points) on 16 vCPUs (AMD EPYC), summing to 85 s.", "icet and the learned potential PET-MAD, search for a special quasirandom structure, and its relaxation to start DFT from (126 atoms): 59 s on 4 vCPUs (AMD EPYC).", "r²SCAN+SOC single point with band energies, 2 runs (14 atoms, 9 k-points, bands at 4 k-points): 9 to 12 s each on 4 vCPUs (AMD EPYC).", "HSE06 single point with unfolded bands (126 atoms, 1 k-point, bands at 2 k-points): 13 min on 16 vCPUs (AMD EPYC).", "Together these used 4.4 vCPU-hours.", "Its runs, timed or not, include those on its pure end members."]}}